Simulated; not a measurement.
{"material": "NbPd₃ on GaAs(110)", "family": "metallic compounds on III–V and II–VI semiconductors", "design": {"semiconductor": "GaAs", "face": "(110)", "contact": "NbPd3"}, "name": "NbPd₃ on GaAs(110)", "semiconductor": "GaAs", "semiconductor_face": "(110)", "contact": "NbPd3", "contact_structure": "relaxed from COD 1538101", "contact_space_group": "I4/mmm", "spin": "none, so any magnetic order is left out", "terminating_element": null, "segregated_element": null, "method": "Periodic cells of alternating semiconductor and contact, each with two interfaces and its own orientation of the contact, which takes the strain. The learned potential PET-MAD chose each cell's endings and arrangement. Our DFT code then relaxed all but the semiconductor's middle in r²SCAN (PAW, 480 eV). A barrier joins r²SCAN's Fermi level to the bulk's HSE06 band edges through the electrostatic potential in that middle, with spin–orbit coupling in the valence edge. It and the interface energy are means of the cell's two interfaces. The interface energy is against the bulk semiconductor and the strained contact, whose strain energy is the learned potential's, at the chemical potentials given, which are in the middle of any range that is left free, and against the pure element for any added atoms. That with no reservoir has each cell at the potentials that favour it least, of those that the two crystals allow. A relaxation has settled once its forces are under 0.12 eV/Å and the next step promises under 0.03 eV, or once they are under 0.35 eV/Å and two steps have gained under 0.03 eV.", "check_against_measurements": {"summary": "This method failed its comparison with measurements on such contacts. Against 47 published barriers of cleanly laid contacts on III–V crystals, nearly all pure metals and two on an antimony-covered face, it was 0.30 eV off (root mean square), and 0.19 eV too low on average. The difference between two contacts on one crystal was 0.22 eV off, which is worse than the 0.17 eV of predicting none, though the difference between two semiconductors under one metal did beat that. These compounds, the ordered alloys and interface energies are unchecked. So these values are this method's, and aren't known to be a real contact's.", "properties": {}}, "notes": ["arsenic's chemical potential is against its layers as r²SCAN relaxed them, which lie much further apart than in grey arsenic", "every interface is clean and at 0 K; the search lets the outer 3 to 4 Å of each crystal mix, which for a reactive metal can take up most or all of the contact, as that may be only 11 Å thick", "the search is short and can miss the lowest arrangement, and the barriers have no image lowering or band bending", "the k-mesh is shifted to leave out the zone's centre, so states at a band's very edge aren't sampled; a negative barrier means that the Fermi level lies in the band, and its size is rough", "VASP supplied the band edges' small steps from the k-mesh to the true extrema, and the spin–orbit shift"], "caution": "Some of these results are doubtful; see the notes after them.", "electron_barrier_eV": 0.56, "hole_barrier_eV": 0.66, "hse06_band_gap_eV": 1.23, "interface_energy_J_per_m2": 0.63, "interface_energy_with_no_reservoir_J_per_m2": 1.01, "values_are": "means over the cells", "cells_without_a_result": 0, "barrier_standard_error_eV": 0.08, "barrier_standard_error_is": "from these cells' scatter", "chemical_potentials_against_the_elements_eV": {"Ga": -0.45, "As": -0.45, "Nb": -0.89, "Pd": -0.3}, "cells": [{"contact_face": "(110)", "contact_strains_percent": [2.8, -0.1], "area_angstrom2": 45.5, "formula": "As26Ga26Nb8Pd34", "electron_barrier_eV": 0.74, "hole_barrier_eV": 0.48, "interface_energy_J_per_m2": 0.51, "rough_electron_barriers_at_the_semiconductors_upper_and_lower_faces_from_the_field_in_its_middle_eV": [0.81, 0.67], "k_mesh": [6, 4, 1], "largest_force_eV_per_angstrom": 0.044, "relaxation_settled": true, "thickest_mixed_layer_angstrom": 1.8, "contact_atoms": 42, "contact_atoms_over_3.6_angstrom_from_the_semiconductors": 22, "structure_from_the_learned_potential": {"lattice_angstrom": [[0.0, 5.671, 0.0], [-8.019, 0.0, 0.0], [-4.012, 0.671, 39.7]], "species": ["Pd", "Nb", "Pd", "Nb", "Pd", "Pd", "Pd", "Pd", "Ga", "Ga", "Pd", "Pd", "As", "As", "Pd", "Pd", "As", "As", "Ga", "Ga", "Ga", "Ga", "As", "As", "Ga", "As", "Ga", "As", "Ga", "As", "Ga", "As", "Ga", "As", "Ga", "As", "Ga", "As", "Ga", "As", "Ga", "As", "Ga", "As", "Ga", "As", "Ga", "As", "Ga", "As", "Ga", "As", "As", "As", "Ga", "Ga", "Ga", "Ga", "As", "As", "As", "As", "Ga", "Pd", "Pd", "Ga", "Pd", "Pd", "Pd", "Pd", "Pd", "Nb", "Nb", "Pd", "Pd", "Pd", "Pd", "Pd", "Nb", "Nb", "Pd", "Pd", "Pd", "Pd", "Pd", "Pd", "Nb", "Nb", "Pd", "Pd", "Pd", "Pd", "Pd", "Pd"], "cartesian_positions_angstrom": [[-2.01, -0.057, -16.03], [-2.009, 2.762, -15.963], [-6.02, 2.785, -16.032], [-6.019, 5.613, -15.921], [-4.012, 1.372, -14.602], [-0.006, 1.374, -14.599], [-3.964, 4.22, -14.589], [-0.055, 4.223, -14.587], [-2.01, 0.224, -13.437], [-6.016, 2.72, -13.534], [-6.015, 5.469, -13.13], [-2.008, 2.808, -12.971], [-8.04, 4.286, -12.071], [-3.985, 4.29, -12.073], [-4.394, 1.819, -11.879], [-7.64, 1.818, -11.876], [-2.001, 1.562, -10.229], [-6.01, 1.407, -9.98], [-3.919, 5.681, -9.944], [-0.084, 5.682, -9.941], [-2.003, 2.769, -8.068], [-6.013, 2.861, -8.017], [-3.981, 4.221, -8.004], [-0.026, 4.22, -8.003], [-4.01, 0.0, -6.015], [-6.015, 1.418, -6.015], [0.0, 0.0, -6.015], [-2.005, 1.418, -6.015], [-2.005, 2.835, -4.01], [-4.01, 4.253, -4.01], [-6.015, 2.835, -4.01], [0.0, 4.253, -4.01], [0.0, 0.0, -2.005], [-2.005, 1.418, -2.005], [-4.01, 0.0, -2.005], [-6.015, 1.418, -2.005], [-6.015, 2.835, 0.0], [0.0, 4.253, 0.0], [-2.005, 2.835, 0.0], [-4.01, 4.253, 0.0], [-4.01, 0.0, 2.005], [-6.015, 1.418, 2.005], [0.0, 0.0, 2.005], [-2.005, 1.418, 2.005], [-2.005, 2.835, 4.01], [-4.01, 4.253, 4.01], [-6.015, 2.835, 4.01], [0.0, 4.253, 4.01], [0.0, 0.0, 6.015], [-2.005, 1.418, 6.015], [-4.01, 0.0, 6.015], [-6.015, 1.418, 6.015], [-3.977, 4.239, 8.006], [-0.036, 4.241, 8.011], [-6.017, 2.877, 7.997], [-2.006, 2.782, 8.072], [-3.963, 5.733, 9.934], [-0.053, 5.732, 9.941], [-6.017, 1.383, 9.947], [-2.008, 1.542, 10.287], [-4.208, 4.191, 11.901], [-7.823, 4.184, 11.907], [-6.012, 2.507, 12.145], [-2.01, 3.171, 12.458], [-6.02, 5.826, 12.9], [-2.008, 0.8, 13.157], [-7.903, 2.004, 14.062], [-4.138, 2.0, 14.063], [-3.77, 4.846, 14.174], [-0.25, 4.851, 14.175], [-6.021, 3.53, 15.432], [-6.022, 0.535, 15.506], [-2.011, 3.331, 15.514], [-2.013, 0.676, 15.668], [-4.001, 4.856, 16.896], [0.052, 2.037, 16.859], [-4.078, 2.036, 16.86], [-0.026, 4.854, 16.897], [-6.022, 3.481, 18.18], [-2.012, 0.641, 18.3], [-2.014, 3.434, 18.239], [-6.023, 0.604, 18.261], [-4.032, 2.036, 19.615], [-0.009, 4.865, 19.63], [-4.017, 4.865, 19.63], [0.006, 2.035, 19.614], [-6.022, 0.608, 20.999], [-2.013, 3.44, 20.973], [-2.013, 0.614, 21.011], [-6.023, 3.448, 20.999], [-4.017, 4.861, 22.37], [-0.01, 2.026, 22.358], [-4.016, 2.026, 22.359], [-0.009, 4.86, 22.37]]}, "structure_relaxed_in_r2scan": {"lattice_angstrom": [[0.0, 5.671, 0.0], [-8.019, 0.0, 0.0], [-4.017, 0.751, 39.65]], "species": ["Pd", "Nb", "Pd", "Nb", "Pd", "Pd", "Pd", "Pd", "Ga", "Ga", "Pd", "Pd", "As", "As", "Pd", "Pd", "As", "As", "Ga", "Ga", "Ga", "Ga", "As", "As", "Ga", "As", "Ga", "As", "Ga", "As", "Ga", "As", "Ga", "As", "Ga", "As", "Ga", "As", "Ga", "As", "Ga", "As", "Ga", "As", "Ga", "As", "Ga", "As", "Ga", "As", "Ga", "As", "As", "As", "Ga", "Ga", "Ga", "Ga", "As", "As", "As", "As", "Ga", "Pd", "Pd", "Ga", "Pd", "Pd", "Pd", "Pd", "Pd", "Nb", "Nb", "Pd", "Pd", "Pd", "Pd", "Pd", "Nb", "Nb", "Pd", "Pd", "Pd", "Pd", "Pd", "Pd", "Nb", "Nb", "Pd", "Pd", "Pd", "Pd", "Pd", "Pd"], "cartesian_positions_angstrom": [[-2.006, -0.109, -16.02], [-2.006, 2.696, -15.929], [-6.015, 2.708, -16.085], [-6.015, 5.539, -15.888], [-3.995, 1.302, -14.582], [-0.016, 1.303, -14.582], [-3.966, 4.146, -14.561], [-0.046, 4.148, -14.559], [-2.005, 0.112, -13.432], [-6.014, 2.703, -13.635], [-6.014, 5.454, -13.109], [-2.005, 2.669, -12.966], [-8.117, 4.352, -12.085], [-3.906, 4.355, -12.087], [-4.508, 1.922, -11.86], [-7.52, 1.92, -11.86], [-2.002, 1.601, -10.24], [-6.013, 1.383, -9.944], [-3.89, 5.708, -9.958], [-0.114, 5.708, -9.957], [-2.004, 2.768, -8.075], [-6.013, 2.877, -8.008], [-3.976, 4.243, -8.013], [-0.031, 4.242, -8.012], [-4.01, 0.0, -6.015], [-6.015, 1.418, -6.015], [0.0, 0.0, -6.015], [-2.005, 1.418, -6.015], [-2.005, 2.835, -4.01], [-4.01, 4.253, -4.01], [-6.015, 2.835, -4.01], [0.0, 4.253, -4.01], [0.0, 0.0, -2.005], [-2.005, 1.418, -2.005], [-4.01, 0.0, -2.005], [-6.015, 1.418, -2.005], [-6.015, 2.835, 0.0], [0.0, 4.253, 0.0], [-2.005, 2.835, 0.0], [-4.01, 4.253, 0.0], [-4.01, 0.0, 2.005], [-6.015, 1.418, 2.005], [0.0, 0.0, 2.005], [-2.005, 1.418, 2.005], [-2.005, 2.835, 4.01], [-4.01, 4.253, 4.01], [-6.015, 2.835, 4.01], [0.0, 4.253, 4.01], [0.0, 0.0, 6.015], [-2.005, 1.418, 6.015], [-4.01, 0.0, 6.015], [-6.015, 1.418, 6.015], [-3.977, 4.238, 8.006], [-0.036, 4.239, 8.007], [-6.016, 2.864, 8.018], [-2.006, 2.778, 8.078], [-3.946, 5.716, 9.958], [-0.069, 5.715, 9.961], [-6.017, 1.354, 9.949], [-2.007, 1.536, 10.276], [-4.24, 4.2, 11.918], [-7.799, 4.196, 11.92], [-6.016, 2.536, 12.143], [-2.011, 3.229, 12.486], [-6.022, 5.889, 12.927], [-2.012, 0.83, 13.175], [-7.958, 2.062, 14.099], [-4.086, 2.061, 14.099], [-3.784, 4.903, 14.169], [-0.24, 4.904, 14.169], [-6.022, 3.54, 15.457], [-6.022, 0.603, 15.477], [-2.012, 3.396, 15.468], [-2.012, 0.679, 15.702], [-4.009, 4.881, 16.898], [0.046, 2.056, 16.872], [-4.071, 2.055, 16.872], [-0.016, 4.881, 16.898], [-6.022, 3.485, 18.158], [-2.013, 0.637, 18.299], [-2.012, 3.444, 18.214], [-6.022, 0.625, 18.261], [-4.02, 2.048, 19.598], [-0.014, 4.88, 19.614], [-4.012, 4.88, 19.615], [-0.006, 2.048, 19.598], [-6.022, 0.623, 20.974], [-2.013, 3.462, 20.919], [-2.013, 0.63, 21.019], [-6.022, 3.463, 20.972], [-4.034, 4.873, 22.349], [0.004, 2.039, 22.323], [-4.03, 2.039, 22.324], [0.008, 4.873, 22.348]]}}, {"contact_face": "(100)", "contact_strains_percent": [-0.1, -3.1], "area_angstrom2": 90.9, "formula": "As56Ga56Nb19Pd64", "electron_barrier_eV": 0.64, "hole_barrier_eV": 0.59, "interface_energy_J_per_m2": 0.69, "k_mesh": [4, 2, 1], "largest_force_eV_per_angstrom": 0.065, "relaxation_settled": true, "thickest_mixed_layer_angstrom": 2.2, "contact_atoms": 83, "contact_atoms_over_3.6_angstrom_from_the_semiconductors": 48, "structure_from_the_learned_potential": {"lattice_angstrom": [[8.019, 0.0, 0.0], [0.0, 11.341, 0.0], [1.293, 3.396, 41.875]], "species": ["Pd", "Pd", "Nb", "Nb", "Pd", "Pd", "Pd", "Pd", "Pd", "Pd", "Pd", "Nb", "Ga", "Nb", "Pd", "Nb", "Pd", "Pd", "Pd", "Pd", "Pd", "Pd", "Pd", "Ga", "Ga", "As", "As", "As", "As", "Ga", "Pd", "As", "As", "Ga", "Ga", "As", "As", "Ga", "Ga", "Ga", "Ga", "Ga", "Ga", "As", "As", "As", "As", "Ga", "As", "Ga", "As", "Ga", "As", "Ga", "As", "Ga", "As", "Ga", "As", "Ga", "As", "Ga", "As", "Ga", "As", "Ga", "As", "Ga", "As", "Ga", "As", "Ga", "As", "Ga", "As", "Ga", "As", "Ga", "As", "Ga", "As", "Ga", "As", "Ga", "As", "Ga", "As", "Ga", "As", "Ga", "As", "Ga", "As", "Ga", "As", "Ga", "As", "Ga", "As", "Ga", "As", "Ga", "As", "As", "As", "As", "As", "Ga", "Ga", "Ga", "Ga", "Ga", "Ga", "Ga", "As", "As", "Ga", "As", "As", "As", "Ga", "Ga", "As", "Ga", "As", "Ga", "As", "Ga", "Pd", "Ga", "As", "As", "As", "As", "Ga", "Pd", "Pd", "Pd", "Pd", "Pd", "Nb", "Pd", "Pd", "Pd", "Ga", "Pd", "Nb", "Nb", "Pd", "Pd", "Nb", "Pd", "Pd", "Pd", "Pd", "Nb", "Pd", "Pd", "Pd", "Nb", "Nb", "Nb", "Pd", "Pd", "Pd", "Pd", "Pd", "Pd", "Pd", "Pd", "Pd", "Nb", "Nb", "Nb", "Pd", "Pd", "Pd", "Pd", "Pd", "Pd", "Pd", "Pd", "Pd", "Nb", "Nb", "Nb", "Pd", "Pd", "Pd", "Pd", "Pd", "Pd", "Pd", "Pd", "Pd"], "cartesian_positions_angstrom": [[0.07, 7.533, -16.078], [3.958, 7.533, -16.08], [2.014, 9.39, -15.919], [2.014, 5.678, -15.919], [6.024, 5.684, -15.904], [6.024, 9.38, -15.882], [0.066, 11.269, -15.8], [3.961, 11.27, -15.801], [3.954, 3.787, -15.794], [0.073, 3.788, -15.793], [6.024, 1.88, -15.737], [2.014, 1.858, -15.736], [6.027, 7.523, -13.934], [6.026, 11.164, -13.907], [3.952, 6.004, -13.935], [6.025, 3.932, -13.898], [0.079, 6.001, -13.934], [0.19, 9.016, -13.908], [3.833, 9.014, -13.908], [8.01, 1.848, -13.745], [4.036, 1.852, -13.744], [2.016, 11.176, -13.678], [2.014, 3.972, -13.668], [2.012, 7.458, -12.984], [2.011, 1.977, -12.203], [4.133, 10.78, -12.224], [7.917, 10.78, -12.223], [4.131, 4.255, -12.178], [7.918, 4.254, -12.175], [6.023, 1.994, -12.061], [6.021, 9.02, -11.947], [2.008, 7.115, -10.336], [6.018, 7.181, -10.236], [4.019, 5.737, -10.076], [8.015, 5.738, -10.074], [2.009, 1.436, -9.849], [6.019, 1.39, -9.755], [3.991, 11.364, -9.812], [0.026, 11.363, -9.811], [2.008, 8.405, -8.135], [6.017, 8.389, -8.096], [2.007, 2.942, -7.946], [6.016, 2.959, -7.919], [4.009, 4.326, -8.043], [0.003, 4.325, -8.043], [4.012, 9.813, -7.982], [0.004, 9.812, -7.981], [0.0, 0.0, -6.015], [6.015, 7.088, -6.015], [0.0, 5.671, -6.015], [6.015, 1.418, -6.015], [4.01, 0.0, -6.015], [2.005, 7.088, -6.015], [4.01, 5.671, -6.015], [2.005, 1.418, -6.015], [2.005, 2.835, -4.01], [0.0, 9.924, -4.01], [2.005, 8.506, -4.01], [0.0, 4.253, -4.01], [6.015, 2.835, -4.01], [4.01, 9.924, -4.01], [6.015, 8.506, -4.01], [4.01, 4.253, -4.01], [4.01, 5.671, -2.005], [2.005, 1.418, -2.005], [4.01, 11.341, -2.005], [2.005, 7.088, -2.005], [8.019, 5.671, -2.005], [6.015, 1.418, -2.005], [8.019, 11.341, -2.005], [6.015, 7.088, -2.005], [6.015, 8.506, 0.0], [4.01, 4.253, 0.0], [6.015, 2.835, 0.0], [4.01, 9.924, 0.0], [2.005, 8.506, 0.0], [0.0, 4.253, 0.0], [2.005, 2.835, 0.0], [0.0, 9.924, 0.0], [0.0, 0.0, 2.005], [6.015, 7.088, 2.005], [0.0, 5.671, 2.005], [6.015, 1.418, 2.005], [4.01, 0.0, 2.005], [2.005, 7.088, 2.005], [4.01, 5.671, 2.005], [2.005, 1.418, 2.005], [2.005, 2.835, 4.01], [0.0, 9.924, 4.01], [2.005, 8.506, 4.01], [0.0, 4.253, 4.01], [6.015, 2.835, 4.01], [4.01, 9.924, 4.01], [6.015, 8.506, 4.01], [4.01, 4.253, 4.01], [4.01, 5.671, 6.015], [2.005, 1.418, 6.015], [4.01, 0.0, 6.015], [2.005, 7.088, 6.015], [0.0, 5.671, 6.015], [6.015, 1.418, 6.015], [0.0, 0.0, 6.015], [6.015, 7.088, 6.015], [0.005, 4.236, 7.993], [4.01, 9.936, 8.021], [-0.003, 9.929, 8.032], [3.996, 4.247, 8.047], [2.008, 8.532, 8.006], [6.017, 8.524, 8.002], [6.006, 2.827, 8.026], [1.995, 2.805, 8.041], [0.064, 5.734, 9.911], [4.037, 5.729, 10.014], [3.955, 11.337, 10.042], [6.055, 7.082, 9.994], [5.995, 1.348, 10.003], [7.981, 11.206, 10.139], [2.037, 7.152, 10.048], [1.935, 1.359, 10.043], [0.071, 4.323, 11.869], [6.142, 2.889, 11.836], [6.049, 8.53, 11.948], [3.998, 9.863, 12.015], [2.015, 2.782, 12.021], [3.919, 4.329, 12.064], [1.818, 8.593, 12.05], [7.922, 10.056, 12.309], [7.349, 5.032, 14.081], [5.206, 3.255, 14.065], [4.577, 10.974, 14.121], [7.318, 1.78, 14.118], [2.82, 1.651, 14.147], [5.548, 7.381, 14.211], [1.332, 7.421, 14.294], [3.387, 5.191, 14.36], [3.366, 7.319, 15.802], [5.517, 1.194, 15.9], [1.312, 5.235, 15.874], [5.44, 9.252, 15.918], [1.134, 1.394, 15.981], [7.364, 7.159, 15.988], [5.34, 5.268, 15.999], [3.316, 3.211, 16.053], [1.217, 9.135, 16.078], [7.413, 10.852, 16.146], [3.213, 10.935, 16.154], [7.306, 3.338, 16.157], [3.321, 5.269, 17.934], [5.255, 7.183, 17.958], [1.39, 7.131, 17.977], [3.314, 9.05, 18.004], [5.293, 3.337, 17.981], [1.32, 3.377, 17.994], [7.33, 5.315, 17.992], [7.308, 8.996, 18.058], [3.29, 1.466, 18.056], [7.308, 1.468, 18.088], [5.276, 10.92, 18.104], [1.294, 10.934, 18.122], [7.32, 7.141, 19.992], [7.306, 10.915, 20.069], [7.318, 3.378, 19.999], [3.314, 7.114, 20.01], [3.301, 10.917, 20.054], [3.309, 3.409, 20.005], [5.338, 5.26, 19.974], [5.313, 9.006, 20.029], [5.306, 1.502, 20.033], [1.281, 5.261, 19.995], [1.301, 8.999, 20.028], [1.301, 1.513, 20.04], [3.306, 8.987, 22.0], [3.304, 1.521, 22.0], [3.309, 5.261, 22.014], [7.316, 8.995, 22.004], [7.314, 1.518, 21.999], [7.315, 5.257, 22.042], [1.316, 7.103, 22.022], [1.304, 10.925, 21.995], [1.316, 3.413, 22.021], [5.298, 7.103, 22.017], [5.302, 10.926, 21.999], [5.295, 3.413, 22.015], [7.314, 10.927, 23.91], [7.316, 3.38, 24.073], [7.316, 7.133, 24.076], [3.305, 10.927, 23.904], [3.306, 3.403, 24.05], [3.307, 7.111, 24.056], [5.322, 8.988, 23.965], [5.325, 1.525, 23.962], [5.334, 5.256, 24.089], [1.288, 8.99, 23.966], [1.284, 1.524, 23.963], [1.277, 5.257, 24.092]]}, "structure_relaxed_in_r2scan": {"lattice_angstrom": [[8.019, 0.0, 0.0], [0.0, 11.341, 0.0], [1.301, 3.414, 41.841]], "species": ["Pd", "Pd", "Nb", "Nb", "Pd", "Pd", "Pd", "Pd", "Pd", "Pd", "Pd", "Nb", "Ga", "Nb", "Pd", "Nb", "Pd", "Pd", "Pd", "Pd", "Pd", "Pd", "Pd", "Ga", "Ga", "As", "As", "As", "As", "Ga", "Pd", "As", "As", "Ga", "Ga", "As", "As", "Ga", "Ga", "Ga", "Ga", "Ga", "Ga", "As", "As", "As", "As", "Ga", "As", "Ga", "As", "Ga", "As", "Ga", "As", "Ga", "As", "Ga", "As", "Ga", "As", "Ga", "As", "Ga", "As", "Ga", "As", "Ga", "As", "Ga", "As", "Ga", "As", "Ga", "As", "Ga", "As", "Ga", "As", "Ga", "As", "Ga", "As", "Ga", "As", "Ga", "As", "Ga", "As", "Ga", "As", "Ga", "As", "Ga", "As", "Ga", "As", "Ga", "As", "Ga", "As", "Ga", "As", "As", "As", "As", "As", "Ga", "Ga", "Ga", "Ga", "Ga", "Ga", "Ga", "As", "As", "Ga", "As", "As", "As", "Ga", "Ga", "As", "Ga", "As", "Ga", "As", "Ga", "Pd", "Ga", "As", "As", "As", "As", "Ga", "Pd", "Pd", "Pd", "Pd", "Pd", "Nb", "Pd", "Pd", "Pd", "Ga", "Pd", "Nb", "Nb", "Pd", "Pd", "Nb", "Pd", "Pd", "Pd", "Pd", "Nb", "Pd", "Pd", "Pd", "Nb", "Nb", "Nb", "Pd", "Pd", "Pd", "Pd", "Pd", "Pd", "Pd", "Pd", "Pd", "Nb", "Nb", "Nb", "Pd", "Pd", "Pd", "Pd", "Pd", "Pd", "Pd", "Pd", "Pd", "Nb", "Nb", "Nb", "Pd", "Pd", "Pd", "Pd", "Pd", "Pd", "Pd", "Pd", "Pd"], "cartesian_positions_angstrom": [[0.086, 7.524, -16.027], [3.93, 7.524, -16.028], [2.008, 9.358, -15.871], [2.009, 5.707, -15.853], [6.019, 5.699, -15.9], [6.017, 9.356, -15.894], [0.06, 11.267, -15.784], [3.958, 11.268, -15.785], [3.952, 3.768, -15.768], [0.065, 3.768, -15.766], [6.018, 1.883, -15.72], [2.009, 1.853, -15.722], [6.019, 7.494, -13.946], [6.02, 11.141, -13.933], [3.949, 5.971, -13.898], [6.02, 3.961, -13.92], [0.073, 5.973, -13.898], [0.141, 9.044, -13.902], [3.879, 9.046, -13.904], [7.994, 1.845, -13.694], [4.043, 1.844, -13.694], [2.008, 11.17, -13.69], [2.01, 3.964, -13.684], [2.012, 7.493, -13.094], [2.008, 1.98, -12.186], [4.126, 10.787, -12.207], [7.909, 10.783, -12.205], [4.107, 4.224, -12.141], [7.932, 4.226, -12.142], [6.018, 2.046, -12.03], [6.017, 8.998, -11.956], [2.008, 7.144, -10.356], [6.018, 7.189, -10.253], [4.011, 5.757, -10.081], [8.024, 5.758, -10.081], [2.007, 1.431, -9.836], [6.017, 1.393, -9.742], [3.993, 11.361, -9.804], [0.021, 11.36, -9.803], [2.007, 8.385, -8.146], [6.016, 8.384, -8.104], [2.006, 2.95, -7.945], [6.016, 2.969, -7.92], [4.007, 4.338, -8.047], [0.006, 4.338, -8.047], [4.007, 9.806, -7.975], [0.006, 9.805, -7.975], [0.0, 0.0, -6.015], [6.015, 7.088, -6.015], [0.0, 5.671, -6.015], [6.015, 1.418, -6.015], [4.01, 0.0, -6.015], [2.005, 7.088, -6.015], [4.01, 5.671, -6.015], [2.005, 1.418, -6.015], [2.005, 2.835, -4.01], [0.0, 9.924, -4.01], [2.005, 8.506, -4.01], [0.0, 4.253, -4.01], [6.015, 2.835, -4.01], [4.01, 9.924, -4.01], [6.015, 8.506, -4.01], [4.01, 4.253, -4.01], [4.01, 5.671, -2.005], [2.005, 1.418, -2.005], [4.01, 11.341, -2.005], [2.005, 7.088, -2.005], [8.019, 5.671, -2.005], [6.015, 1.418, -2.005], [8.019, 11.341, -2.005], [6.015, 7.088, -2.005], [6.015, 8.506, 0.0], [4.01, 4.253, 0.0], [6.015, 2.835, 0.0], [4.01, 9.924, 0.0], [2.005, 8.506, 0.0], [0.0, 4.253, 0.0], [2.005, 2.835, 0.0], [0.0, 9.924, 0.0], [0.0, 0.0, 2.005], [6.015, 7.088, 2.005], [0.0, 5.671, 2.005], [6.015, 1.418, 2.005], [4.01, 0.0, 2.005], [2.005, 7.088, 2.005], [4.01, 5.671, 2.005], [2.005, 1.418, 2.005], [2.005, 2.835, 4.01], [0.0, 9.924, 4.01], [2.005, 8.506, 4.01], [0.0, 4.253, 4.01], [6.015, 2.835, 4.01], [4.01, 9.924, 4.01], [6.015, 8.506, 4.01], [4.01, 4.253, 4.01], [4.01, 5.671, 6.015], [2.005, 1.418, 6.015], [4.01, 0.0, 6.015], [2.005, 7.088, 6.015], [0.0, 5.671, 6.015], [6.015, 1.418, 6.015], [0.0, 0.0, 6.015], [6.015, 7.088, 6.015], [0.005, 4.236, 7.994], [4.003, 9.934, 8.019], [-0.005, 9.923, 8.023], [3.99, 4.247, 8.044], [2.007, 8.524, 8.009], [6.01, 8.524, 8.002], [6.001, 2.834, 8.02], [1.994, 2.802, 8.044], [0.062, 5.739, 9.912], [4.034, 5.718, 10.023], [3.943, 11.329, 10.046], [6.048, 7.076, 9.987], [5.989, 1.332, 9.977], [7.978, 11.191, 10.135], [2.037, 7.155, 10.053], [1.919, 1.36, 10.047], [0.038, 4.315, 11.862], [6.125, 2.851, 11.829], [6.052, 8.515, 11.946], [4.007, 9.85, 12.015], [1.993, 2.76, 12.06], [3.877, 4.332, 12.073], [1.827, 8.602, 12.062], [7.912, 10.062, 12.316], [7.384, 5.052, 14.079], [5.171, 3.222, 14.018], [4.57, 11.004, 14.106], [7.351, 1.801, 14.128], [2.835, 1.63, 14.163], [5.525, 7.398, 14.246], [1.339, 7.433, 14.313], [3.369, 5.173, 14.357], [3.366, 7.317, 15.867], [5.542, 1.224, 15.885], [1.312, 5.284, 15.885], [5.415, 9.269, 15.905], [1.138, 1.371, 15.978], [7.362, 7.209, 16.051], [5.35, 5.286, 15.968], [3.288, 3.226, 16.053], [1.23, 9.148, 16.062], [7.396, 10.837, 16.199], [3.228, 10.944, 16.149], [7.318, 3.372, 16.155], [3.325, 5.254, 17.921], [5.262, 7.183, 17.959], [1.402, 7.132, 17.987], [3.319, 9.08, 17.996], [5.314, 3.345, 17.955], [1.312, 3.388, 17.981], [7.329, 5.332, 18.023], [7.315, 8.995, 18.074], [3.302, 1.482, 18.043], [7.323, 1.471, 18.075], [5.279, 10.931, 18.085], [1.32, 10.932, 18.111], [7.327, 7.159, 20.0], [7.316, 10.934, 20.049], [7.319, 3.374, 19.996], [3.324, 7.116, 20.0], [3.307, 10.938, 20.055], [3.319, 3.425, 19.994], [5.356, 5.265, 19.974], [5.316, 9.015, 20.024], [5.31, 1.516, 20.016], [1.275, 5.266, 19.994], [1.315, 9.005, 20.025], [1.311, 1.53, 20.026], [3.31, 8.984, 21.988], [3.311, 1.534, 21.991], [3.313, 5.273, 22.02], [7.32, 8.998, 22.0], [7.32, 1.537, 21.988], [7.319, 5.262, 22.041], [1.333, 7.107, 22.019], [1.305, 10.938, 21.987], [1.336, 3.426, 22.017], [5.294, 7.108, 22.011], [5.311, 10.938, 21.989], [5.285, 3.423, 22.011], [7.32, 10.934, 23.892], [7.32, 3.375, 24.06], [7.319, 7.159, 24.065], [3.309, 10.936, 23.874], [3.311, 3.41, 24.054], [3.311, 7.124, 24.062], [5.315, 9.0, 23.957], [5.319, 1.532, 23.955], [5.346, 5.269, 24.082], [1.304, 9.0, 23.959], [1.299, 1.531, 23.955], [1.274, 5.268, 24.087]]}}, {"contact_face": "(001)", "contact_strains_percent": [2.8, -3.1], "area_angstrom2": 90.9, "formula": "As52Ga52Nb18Pd70", "electron_barrier_eV": 0.48, "hole_barrier_eV": 0.75, "interface_energy_J_per_m2": 0.67, "k_mesh": [4, 2, 1], "largest_force_eV_per_angstrom": 0.06, "relaxation_settled": true, "thickest_mixed_layer_angstrom": 0.8, "contact_atoms": 88, "contact_atoms_over_3.6_angstrom_from_the_semiconductors": 60, "structure_from_the_learned_potential": {"lattice_angstrom": [[8.019, 0.0, 0.0], [0.0, 11.341, 0.0], [1.133, -3.158, 40.434]], "species": ["Nb", "Nb", "Nb", "Nb", "Nb", "Nb", "Pd", "Pd", "Pd", "Pd", "Pd", "Pd", "Pd", "Pd", "Pd", "Pd", "Pd", "Pd", "Pd", "Pd", "Pd", "Pd", "Pd", "Pd", "As", "Ga", "Ga", "Ga", "As", "Ga", "Pd", "As", "As", "Pd", "As", "As", "As", "Ga", "As", "Ga", "Ga", "Ga", "Ga", "Ga", "Ga", "Ga", "As", "As", "As", "As", "Ga", "As", "Ga", "As", "Ga", "As", "Ga", "As", "Ga", "As", "Ga", "As", "Ga", "As", "Ga", "As", "Ga", "As", "Ga", "As", "Ga", "As", "Ga", "As", "Ga", "As", "Ga", "As", "Ga", "As", "Ga", "As", "Ga", "As", "Ga", "As", "Ga", "As", "Ga", "As", "Ga", "As", "Ga", "As", "Ga", "As", "Ga", "As", "Ga", "As", "Ga", "As", "Ga", "As", "Ga", "As", "As", "As", "As", "As", "Ga", "Ga", "Ga", "Ga", "Ga", "Ga", "Ga", "As", "As", "As", "As", "Ga", "Pd", "Pd", "As", "As", "Ga", "Ga", "Ga", "Ga", "As", "As", "Pd", "Pd", "Pd", "Pd", "Pd", "Pd", "Pd", "Pd", "Pd", "Pd", "Pd", "Pd", "Pd", "Pd", "Pd", "Pd", "Nb", "Nb", "Pd", "Pd", "Nb", "Nb", "Nb", "Nb", "Pd", "Pd", "Pd", "Pd", "Pd", "Pd", "Pd", "Pd", "Pd", "Pd", "Pd", "Pd", "Pd", "Pd", "Pd", "Pd", "Pd", "Pd", "Nb", "Nb", "Nb", "Nb", "Nb", "Nb", "Pd", "Pd", "Pd", "Pd", "Pd", "Pd", "Pd", "Pd", "Pd", "Pd", "Pd", "Pd"], "cartesian_positions_angstrom": [[6.968, 0.565, -16.161], [6.966, 8.094, -16.152], [2.972, 4.306, -16.175], [7.003, 4.35, -16.166], [2.95, 8.12, -16.136], [2.979, 0.559, -16.119], [4.974, 2.42, -16.128], [0.981, 2.433, -16.13], [1.0, 9.998, -16.076], [4.996, 6.252, -16.116], [4.949, 10.028, -16.092], [0.957, 6.27, -16.092], [4.959, 4.327, -14.247], [7.0, 2.428, -14.236], [6.977, 10.016, -14.219], [2.969, 6.21, -14.24], [0.999, 0.575, -14.117], [6.973, 6.212, -14.139], [2.965, 2.468, -14.157], [4.945, 0.611, -14.098], [0.965, 4.347, -14.204], [4.948, 8.142, -14.149], [2.956, 10.019, -14.024], [0.936, 8.107, -14.014], [0.832, 10.09, -12.403], [1.071, 2.424, -12.32], [6.751, 8.128, -12.289], [2.877, 7.818, -12.302], [4.846, 10.239, -12.268], [5.628, 2.777, -12.075], [4.888, 6.201, -12.172], [7.545, 4.456, -12.072], [3.492, 4.008, -12.009], [6.998, 0.504, -12.055], [1.964, 1.458, -10.107], [6.098, 7.15, -10.065], [2.01, 7.135, -10.034], [3.925, 11.313, -10.095], [5.9, 1.414, -9.951], [0.032, 5.686, -9.999], [3.888, 5.609, -9.985], [8.038, 11.405, -9.835], [2.059, 2.801, -8.042], [1.993, 8.494, -8.007], [5.936, 8.53, -8.015], [6.095, 2.88, -7.977], [3.947, 9.94, -8.051], [0.08, 4.255, -8.021], [4.063, 4.23, -8.002], [7.986, 9.866, -7.993], [0.0, 0.0, -6.015], [6.015, 7.088, -6.015], [0.0, 5.671, -6.015], [6.015, 1.418, -6.015], [4.01, 0.0, -6.015], [2.005, 7.088, -6.015], [4.01, 5.671, -6.015], [2.005, 1.418, -6.015], [2.005, 2.835, -4.01], [0.0, 9.924, -4.01], [2.005, 8.506, -4.01], [0.0, 4.253, -4.01], [6.015, 2.835, -4.01], [4.01, 9.924, -4.01], [6.015, 8.506, -4.01], [4.01, 4.253, -4.01], [4.01, 5.671, -2.005], [2.005, 1.418, -2.005], [4.01, 11.341, -2.005], [2.005, 7.088, -2.005], [8.019, 5.671, -2.005], [6.015, 1.418, -2.005], [8.019, 11.341, -2.005], [6.015, 7.088, -2.005], [6.015, 8.506, 0.0], [4.01, 4.253, 0.0], [6.015, 2.835, 0.0], [4.01, 9.924, 0.0], [2.005, 8.506, 0.0], [0.0, 4.253, 0.0], [2.005, 2.835, 0.0], [0.0, 9.924, 0.0], [0.0, 0.0, 2.005], [6.015, 7.088, 2.005], [0.0, 5.671, 2.005], [6.015, 1.418, 2.005], [4.01, 0.0, 2.005], [2.005, 7.088, 2.005], [4.01, 5.671, 2.005], [2.005, 1.418, 2.005], [2.005, 2.835, 4.01], [0.0, 9.924, 4.01], [2.005, 8.506, 4.01], [0.0, 4.253, 4.01], [6.015, 2.835, 4.01], [4.01, 9.924, 4.01], [6.015, 8.506, 4.01], [4.01, 4.253, 4.01], [4.01, 5.671, 6.015], [2.005, 1.418, 6.015], [4.01, 0.0, 6.015], [2.005, 7.088, 6.015], [0.0, 5.671, 6.015], [6.015, 1.418, 6.015], [0.0, 0.0, 6.015], [6.015, 7.088, 6.015], [8.008, 4.212, 7.966], [3.997, 4.208, 7.995], [4.014, 9.889, 8.011], [0.006, 9.986, 8.077], [1.962, 8.536, 8.02], [1.979, 2.824, 8.006], [6.009, 2.825, 8.01], [6.07, 8.534, 8.024], [3.986, 11.607, 9.675], [0.012, 5.644, 9.901], [4.022, 5.69, 9.904], [6.05, 7.067, 10.04], [1.992, 7.073, 10.042], [1.92, 1.523, 10.1], [6.096, 1.505, 10.115], [0.009, 11.173, 10.272], [0.117, 9.206, 11.914], [4.167, 0.919, 12.027], [0.038, 4.494, 12.096], [4.048, 4.671, 12.15], [2.128, 2.888, 12.299], [6.012, 2.906, 12.317], [6.178, 7.121, 12.507], [2.016, 7.115, 12.514], [2.141, 10.597, 12.617], [6.114, 10.591, 12.628], [2.075, 4.983, 14.059], [6.13, 4.984, 14.057], [4.103, 6.889, 14.092], [0.092, 6.914, 14.153], [0.103, 3.004, 14.234], [2.104, 1.165, 14.2], [6.125, 1.167, 14.221], [4.108, 3.014, 14.246], [2.111, 8.793, 14.291], [6.105, 8.789, 14.297], [0.102, 10.671, 14.329], [4.111, 10.595, 14.334], [2.104, 3.104, 16.144], [6.112, 3.111, 16.145], [2.098, 6.821, 16.143], [6.106, 6.819, 16.146], [0.095, 4.955, 16.182], [4.104, 4.974, 16.174], [6.112, 10.652, 16.255], [2.105, 10.658, 16.252], [0.1, 1.196, 16.252], [4.105, 8.708, 16.25], [4.109, 1.198, 16.257], [0.097, 8.736, 16.26], [4.109, 3.094, 18.205], [4.109, 10.632, 18.242], [4.107, 6.836, 18.205], [0.1, 3.092, 18.212], [0.1, 10.633, 18.246], [0.098, 6.841, 18.198], [6.112, 4.966, 18.23], [6.113, 1.21, 18.248], [6.114, 8.72, 18.242], [2.103, 4.967, 18.228], [2.106, 1.208, 18.251], [2.102, 8.722, 18.24], [4.106, 4.967, 20.256], [4.109, 1.198, 20.254], [4.104, 8.727, 20.249], [0.095, 4.973, 20.252], [0.098, 1.194, 20.251], [0.098, 8.727, 20.254], [2.099, 6.845, 20.258], [2.105, 3.088, 20.255], [2.103, 10.63, 20.26], [6.11, 6.845, 20.258], [6.109, 3.086, 20.26], [6.113, 10.633, 20.256], [2.103, 4.971, 22.273], [2.109, 1.191, 22.262], [2.103, 8.73, 22.272], [6.11, 4.972, 22.275], [6.118, 1.184, 22.264], [6.114, 8.734, 22.259], [4.106, 6.853, 22.301], [4.109, 3.08, 22.301], [4.109, 10.623, 22.276], [0.1, 6.849, 22.308], [0.103, 3.079, 22.28], [0.104, 10.632, 22.281]]}, "structure_relaxed_in_r2scan": {"lattice_angstrom": [[8.019, 0.0, 0.0], [0.0, 11.341, 0.0], [1.13, -3.178, 40.4]], "species": ["Nb", "Nb", "Nb", "Nb", "Nb", "Nb", "Pd", "Pd", "Pd", "Pd", "Pd", "Pd", "Pd", "Pd", "Pd", "Pd", "Pd", "Pd", "Pd", "Pd", "Pd", "Pd", "Pd", "Pd", "As", "Ga", "Ga", "Ga", "As", "Ga", "Pd", "As", "As", "Pd", "As", "As", "As", "Ga", "As", "Ga", "Ga", "Ga", "Ga", "Ga", "Ga", "Ga", "As", "As", "As", "As", "Ga", "As", "Ga", "As", "Ga", "As", "Ga", "As", "Ga", "As", "Ga", "As", "Ga", "As", "Ga", "As", "Ga", "As", "Ga", "As", "Ga", "As", "Ga", "As", "Ga", "As", "Ga", "As", "Ga", "As", "Ga", "As", "Ga", "As", "Ga", "As", "Ga", "As", "Ga", "As", "Ga", "As", "Ga", "As", "Ga", "As", "Ga", "As", "Ga", "As", "Ga", "As", "Ga", "As", "Ga", "As", "As", "As", "As", "As", "Ga", "Ga", "Ga", "Ga", "Ga", "Ga", "Ga", "As", "As", "As", "As", "Ga", "Pd", "Pd", "As", "As", "Ga", "Ga", "Ga", "Ga", "As", "As", "Pd", "Pd", "Pd", "Pd", "Pd", "Pd", "Pd", "Pd", "Pd", "Pd", "Pd", "Pd", "Pd", "Pd", "Pd", "Pd", "Nb", "Nb", "Pd", "Pd", "Nb", "Nb", "Nb", "Nb", "Pd", "Pd", "Pd", "Pd", "Pd", "Pd", "Pd", "Pd", "Pd", "Pd", "Pd", "Pd", "Pd", "Pd", "Pd", "Pd", "Pd", "Pd", "Nb", "Nb", "Nb", "Nb", "Nb", "Nb", "Pd", "Pd", "Pd", "Pd", "Pd", "Pd", "Pd", "Pd", "Pd", "Pd", "Pd", "Pd"], "cartesian_positions_angstrom": [[6.968, 0.574, -16.163], [6.977, 8.107, -16.143], [2.987, 4.34, -16.164], [7.004, 4.359, -16.133], [2.965, 8.127, -16.138], [2.978, 0.561, -16.107], [4.973, 2.421, -16.099], [0.981, 2.433, -16.12], [1.001, 10.014, -16.072], [5.006, 6.286, -16.086], [4.936, 10.049, -16.06], [0.955, 6.298, -16.068], [4.971, 4.348, -14.225], [7.002, 2.412, -14.229], [6.982, 10.043, -14.23], [2.977, 6.226, -14.231], [0.986, 0.578, -14.102], [6.981, 6.236, -14.114], [2.954, 2.483, -14.174], [4.934, 0.621, -14.047], [0.961, 4.36, -14.19], [4.937, 8.185, -14.093], [2.943, 10.037, -14.046], [0.944, 8.148, -13.999], [0.857, 10.115, -12.386], [1.102, 2.432, -12.33], [6.812, 8.121, -12.328], [2.874, 7.824, -12.314], [4.816, 10.213, -12.283], [5.592, 2.738, -12.06], [4.865, 6.19, -12.13], [7.486, 4.425, -12.074], [3.467, 3.964, -11.982], [6.975, 0.468, -12.025], [1.94, 1.458, -10.102], [6.142, 7.202, -10.115], [2.021, 7.14, -10.041], [3.897, 11.281, -10.115], [5.875, 1.384, -9.934], [0.027, 5.688, -10.027], [3.882, 5.594, -9.989], [8.019, 11.395, -9.828], [2.05, 2.812, -8.049], [1.988, 8.494, -8.011], [5.934, 8.523, -8.034], [6.095, 2.87, -7.994], [3.944, 9.936, -8.039], [0.073, 4.265, -8.026], [4.064, 4.231, -7.997], [7.982, 9.862, -7.976], [0.0, 0.0, -6.015], [6.015, 7.088, -6.015], [0.0, 5.671, -6.015], [6.015, 1.418, -6.015], [4.01, 0.0, -6.015], [2.005, 7.088, -6.015], [4.01, 5.671, -6.015], [2.005, 1.418, -6.015], [2.005, 2.835, -4.01], [0.0, 9.924, -4.01], [2.005, 8.506, -4.01], [0.0, 4.253, -4.01], [6.015, 2.835, -4.01], [4.01, 9.924, -4.01], [6.015, 8.506, -4.01], [4.01, 4.253, -4.01], [4.01, 5.671, -2.005], [2.005, 1.418, -2.005], [4.01, 11.341, -2.005], [2.005, 7.088, -2.005], [8.019, 5.671, -2.005], [6.015, 1.418, -2.005], [8.019, 11.341, -2.005], [6.015, 7.088, -2.005], [6.015, 8.506, 0.0], [4.01, 4.253, 0.0], [6.015, 2.835, 0.0], [4.01, 9.924, 0.0], [2.005, 8.506, 0.0], [0.0, 4.253, 0.0], [2.005, 2.835, 0.0], [0.0, 9.924, 0.0], [0.0, 0.0, 2.005], [6.015, 7.088, 2.005], [0.0, 5.671, 2.005], [6.015, 1.418, 2.005], [4.01, 0.0, 2.005], [2.005, 7.088, 2.005], [4.01, 5.671, 2.005], [2.005, 1.418, 2.005], [2.005, 2.835, 4.01], [0.0, 9.924, 4.01], [2.005, 8.506, 4.01], [0.0, 4.253, 4.01], [6.015, 2.835, 4.01], [4.01, 9.924, 4.01], [6.015, 8.506, 4.01], [4.01, 4.253, 4.01], [4.01, 5.671, 6.015], [2.005, 1.418, 6.015], [4.01, 0.0, 6.015], [2.005, 7.088, 6.015], [0.0, 5.671, 6.015], [6.015, 1.418, 6.015], [0.0, 0.0, 6.015], [6.015, 7.088, 6.015], [8.003, 4.228, 7.961], [3.998, 4.222, 7.994], [4.013, 9.908, 8.033], [0.005, 9.989, 8.051], [1.966, 8.543, 8.03], [1.974, 2.841, 8.004], [6.008, 2.825, 8.026], [6.067, 8.541, 8.038], [3.962, 11.628, 9.727], [0.02, 5.636, 9.922], [4.025, 5.687, 9.934], [6.058, 7.061, 10.039], [1.993, 7.075, 10.041], [1.882, 1.551, 10.073], [6.102, 1.515, 10.109], [0.008, 11.186, 10.243], [0.128, 9.245, 11.844], [4.173, 0.857, 12.085], [0.052, 4.481, 12.121], [4.058, 4.683, 12.203], [2.122, 2.812, 12.322], [6.042, 2.84, 12.344], [6.146, 7.112, 12.521], [2.047, 7.108, 12.53], [2.142, 10.591, 12.624], [6.152, 10.58, 12.642], [2.074, 4.959, 14.014], [6.134, 4.964, 14.012], [4.104, 6.873, 14.09], [0.093, 6.904, 14.139], [0.105, 2.994, 14.242], [2.107, 1.139, 14.207], [6.129, 1.144, 14.23], [4.108, 2.996, 14.224], [2.111, 8.79, 14.273], [6.111, 8.783, 14.276], [0.108, 10.647, 14.334], [4.116, 10.613, 14.367], [2.103, 3.093, 16.147], [6.118, 3.1, 16.147], [2.109, 6.806, 16.119], [6.102, 6.802, 16.12], [0.097, 4.959, 16.189], [4.104, 4.946, 16.182], [6.129, 10.637, 16.254], [2.096, 10.644, 16.252], [0.104, 1.189, 16.261], [4.106, 8.714, 16.256], [4.114, 1.215, 16.274], [0.101, 8.705, 16.273], [4.11, 3.086, 18.2], [4.111, 10.621, 18.228], [4.108, 6.821, 18.188], [0.1, 3.088, 18.197], [0.101, 10.621, 18.237], [0.099, 6.827, 18.187], [6.112, 4.96, 18.217], [6.114, 1.199, 18.243], [6.115, 8.706, 18.228], [2.104, 4.96, 18.215], [2.108, 1.199, 18.247], [2.104, 8.71, 18.227], [4.109, 4.958, 20.247], [4.112, 1.186, 20.25], [4.11, 8.723, 20.238], [0.097, 4.96, 20.246], [0.1, 1.189, 20.237], [0.1, 8.72, 20.246], [2.103, 6.839, 20.248], [2.104, 3.08, 20.249], [2.106, 10.623, 20.252], [6.108, 6.838, 20.249], [6.115, 3.082, 20.253], [6.117, 10.625, 20.248], [2.103, 4.966, 22.258], [2.111, 1.184, 22.248], [2.101, 8.722, 22.25], [6.111, 4.97, 22.268], [6.119, 1.178, 22.25], [6.117, 8.726, 22.247], [4.106, 6.849, 22.279], [4.11, 3.077, 22.288], [4.11, 10.617, 22.274], [0.099, 6.841, 22.293], [0.102, 3.068, 22.271], [0.102, 10.63, 22.268]]}}, {"contact_face": "(001)", "contact_strains_percent": [2.8, -3.1], "area_angstrom2": 91.0, "formula": "As56Ga56Nb18Pd69", "electron_barrier_eV": 0.39, "hole_barrier_eV": 0.83, "interface_energy_J_per_m2": 0.66, "k_mesh": [6, 2, 1], "largest_force_eV_per_angstrom": 0.096, "relaxation_settled": true, "thickest_mixed_layer_angstrom": 0.6, "contact_atoms": 87, "contact_atoms_over_3.6_angstrom_from_the_semiconductors": 54, "structure_from_the_learned_potential": {"lattice_angstrom": [[0.0, 5.671, 0.0], [-16.039, 0.0, 0.0], [1.047, -0.005, 42.324]], "species": ["Nb", "Nb", "Nb", "Nb", "Nb", "Nb", "Pd", "Pd", "Pd", "Pd", "Pd", "Pd", "Pd", "Pd", "Pd", "Pd", "Pd", "Pd", "Pd", "Pd", "Pd", "Pd", "Pd", "Pd", "As", "Ga", "Ga", "As", "Ga", "Ga", "As", "As", "Pd", "As", "As", "As", "Ga", "As", "Ga", "Ga", "Ga", "Ga", "Ga", "Ga", "Ga", "As", "As", "As", "As", "Ga", "As", "Ga", "As", "Ga", "As", "Ga", "As", "Ga", "As", "Ga", "As", "Ga", "As", "Ga", "As", "Ga", "As", "Ga", "As", "Ga", "As", "Ga", "As", "Ga", "As", "Ga", "As", "Ga", "As", "Ga", "As", "Ga", "As", "Ga", "As", "Ga", "As", "Ga", "As", "Ga", "As", "Ga", "As", "Ga", "As", "Ga", "As", "Ga", "As", "Ga", "As", "Ga", "As", "Ga", "As", "As", "As", "As", "As", "Ga", "Ga", "Ga", "Ga", "Ga", "Ga", "As", "As", "Ga", "Ga", "As", "As", "Ga", "As", "Ga", "As", "As", "Ga", "As", "Ga", "Pd", "Pd", "As", "As", "Ga", "Ga", "Ga", "As", "Ga", "As", "Pd", "Pd", "Pd", "Pd", "Pd", "Pd", "Pd", "Pd", "Pd", "Pd", "Pd", "Pd", "Pd", "Pd", "Pd", "Pd", "Pd", "Pd", "Nb", "Nb", "Nb", "Nb", "Nb", "Nb", "Pd", "Pd", "Pd", "Pd", "Pd", "Pd", "Pd", "Pd", "Pd", "Pd", "Pd", "Pd", "Pd", "Pd", "Pd", "Pd", "Pd", "Pd", "Nb", "Nb", "Nb", "Nb", "Nb", "Nb", "Pd", "Pd", "Pd", "Pd", "Pd", "Pd", "Pd", "Pd", "Pd", "Pd", "Pd", "Pd"], "cartesian_positions_angstrom": [[-7.854, 4.794, -16.209], [-2.487, 4.814, -16.144], [-13.181, 4.779, -16.116], [-15.85, 1.938, -16.118], [-10.512, 1.921, -16.127], [-5.172, 1.929, -16.116], [-15.861, 4.785, -16.12], [-7.834, 1.9, -16.114], [-5.148, 4.799, -16.091], [-2.499, 1.958, -16.07], [-10.555, 4.777, -16.044], [-13.159, 1.931, -16.002], [-9.135, 3.31, -14.225], [-6.513, 3.369, -14.202], [-1.153, 3.388, -14.154], [-14.543, 0.511, -14.122], [-1.155, 0.564, -14.128], [-6.501, 0.51, -14.124], [-14.545, 3.377, -14.118], [-9.135, 0.504, -14.116], [-3.835, 3.374, -14.11], [-3.834, 0.563, -14.045], [-11.854, 3.324, -13.985], [-11.848, 0.51, -13.922], [-15.921, 4.774, -12.499], [-13.378, 1.973, -12.439], [-2.389, 2.082, -12.43], [-5.066, 4.734, -12.403], [-5.542, 2.021, -12.353], [-10.216, 2.013, -12.346], [-8.92, 4.664, -12.129], [-11.403, 4.7, -11.984], [-2.494, 4.783, -11.904], [-2.022, 1.4, -10.087], [-13.989, 1.421, -10.099], [-5.989, 1.354, -10.029], [-16.026, 5.658, -10.111], [-10.045, 1.524, -9.93], [-8.094, 5.711, -10.018], [-3.997, 5.561, -9.991], [-11.994, 5.725, -9.822], [-14.045, 2.822, -8.038], [-6.018, 2.814, -8.024], [-1.994, 2.831, -8.02], [-10.0, 2.917, -7.947], [-16.033, 4.254, -8.08], [-7.989, 4.274, -8.031], [-4.011, 4.194, -7.996], [-12.044, 4.221, -7.953], [-12.029, 0.0, -6.015], [-14.034, 1.418, -6.015], [-8.019, 0.0, -6.015], [-10.024, 1.418, -6.015], [-4.01, 0.0, -6.015], [-6.015, 1.418, -6.015], [0.0, 0.0, -6.015], [-2.005, 1.418, -6.015], [-10.024, 2.835, -4.01], [-12.029, 4.253, -4.01], [-6.015, 2.835, -4.01], [-8.019, 4.253, -4.01], [-2.005, 2.835, -4.01], [-4.01, 4.253, -4.01], [-14.034, 2.835, -4.01], [0.0, 4.253, -4.01], [-8.019, 0.0, -2.005], [-10.024, 1.418, -2.005], [-4.01, 0.0, -2.005], [-6.015, 1.418, -2.005], [0.0, 0.0, -2.005], [-2.005, 1.418, -2.005], [-12.029, 0.0, -2.005], [-14.034, 1.418, -2.005], [-6.015, 2.835, 0.0], [-8.019, 4.253, 0.0], [-2.005, 2.835, 0.0], [-4.01, 4.253, 0.0], [-14.034, 2.835, 0.0], [0.0, 4.253, 0.0], [-10.024, 2.835, 0.0], [-12.029, 4.253, 0.0], [-4.01, 0.0, 2.005], [-6.015, 1.418, 2.005], [0.0, 0.0, 2.005], [-2.005, 1.418, 2.005], [-12.029, 0.0, 2.005], [-14.034, 1.418, 2.005], [-8.019, 0.0, 2.005], [-10.024, 1.418, 2.005], [-2.005, 2.835, 4.01], [-4.01, 4.253, 4.01], [-14.034, 2.835, 4.01], [0.0, 4.253, 4.01], [-10.024, 2.835, 4.01], [-12.029, 4.253, 4.01], [-6.015, 2.835, 4.01], [-8.019, 4.253, 4.01], [0.0, 0.0, 6.015], [-2.005, 1.418, 6.015], [-12.029, 0.0, 6.015], [-14.034, 1.418, 6.015], [-8.019, 0.0, 6.015], [-10.024, 1.418, 6.015], [-4.01, 0.0, 6.015], [-6.015, 1.418, 6.015], [-12.035, 4.238, 7.996], [-7.994, 4.249, 8.024], [-0.03, 4.254, 8.046], [-4.005, 4.249, 8.064], [-10.006, 2.867, 7.963], [-14.067, 2.861, 7.969], [-6.001, 2.811, 8.045], [-2.011, 2.807, 8.052], [-12.032, 5.748, 9.909], [-8.018, 5.664, 10.02], [-10.005, 1.405, 9.92], [-14.061, 1.39, 9.919], [-4.012, 5.69, 10.069], [-16.037, 5.641, 10.079], [-6.03, 1.413, 10.107], [-1.985, 1.404, 10.124], [-13.989, 2.848, 11.815], [-12.046, 4.322, 11.874], [-10.107, 2.838, 11.848], [-8.123, 4.268, 12.062], [-15.95, 4.249, 12.152], [-6.03, 2.832, 12.135], [-3.988, 4.264, 12.157], [-1.966, 2.804, 12.162], [-4.147, 1.976, 13.939], [-6.727, 5.039, 14.014], [-13.275, 1.798, 13.951], [-10.785, 1.768, 13.969], [-12.137, 4.805, 14.291], [-15.128, 4.79, 14.462], [-9.217, 4.823, 14.487], [-6.682, 1.879, 14.499], [-4.122, 4.912, 14.54], [-1.554, 1.927, 14.552], [-13.514, 3.323, 15.901], [-10.753, 3.329, 15.916], [-13.516, 0.468, 16.035], [-10.78, 0.467, 16.122], [-5.448, 3.385, 16.191], [-2.792, 3.404, 16.178], [-8.084, 3.321, 16.189], [-2.79, 0.544, 16.202], [-0.154, 0.534, 16.184], [-0.154, 3.331, 16.181], [-5.45, 0.571, 16.261], [-8.105, 0.552, 16.287], [-12.152, 1.965, 17.996], [-14.787, 4.745, 18.041], [-9.487, 4.717, 18.08], [-4.111, 4.797, 18.158], [-1.454, 1.947, 18.171], [-6.777, 1.97, 18.205], [-1.44, 4.77, 18.175], [-6.786, 4.76, 18.195], [-12.138, 4.75, 18.126], [-4.115, 1.99, 18.217], [-14.804, 1.938, 18.167], [-9.466, 1.952, 18.193], [-5.452, 0.53, 20.19], [-2.771, 3.377, 20.188], [-10.813, 0.513, 20.123], [-8.14, 3.364, 20.178], [-0.09, 0.513, 20.148], [-13.468, 3.35, 20.132], [-5.45, 3.38, 20.2], [-2.772, 0.533, 20.184], [-10.815, 3.347, 20.146], [-8.141, 0.511, 20.161], [-0.091, 3.367, 20.155], [-13.466, 0.516, 20.118], [-6.803, 4.776, 22.19], [-4.112, 1.952, 22.186], [-12.145, 4.77, 22.172], [-9.482, 1.93, 22.171], [-1.427, 4.784, 22.188], [-14.799, 1.936, 22.168], [-9.483, 4.771, 22.178], [-6.797, 1.94, 22.188], [-14.795, 4.775, 22.182], [-12.138, 1.93, 22.172], [-4.108, 4.787, 22.196], [-1.432, 1.949, 22.184], [-8.145, 0.514, 24.187], [-5.452, 3.355, 24.2], [-13.463, 0.528, 24.212], [-10.807, 3.346, 24.212], [-2.773, 0.538, 24.2], [-0.102, 3.358, 24.201], [-8.142, 3.351, 24.2], [-5.449, 0.524, 24.185], [-13.463, 3.345, 24.216], [-10.808, 0.516, 24.208], [-2.775, 3.367, 24.209], [-0.102, 0.537, 24.198]]}, "structure_relaxed_in_r2scan": {"lattice_angstrom": [[0.0, 5.671, 0.0], [-16.039, 0.0, 0.0], [1.038, 0.01, 42.271]], "species": ["Nb", "Nb", "Nb", "Nb", "Nb", "Nb", "Pd", "Pd", "Pd", "Pd", "Pd", "Pd", "Pd", "Pd", "Pd", "Pd", "Pd", "Pd", "Pd", "Pd", "Pd", "Pd", "Pd", "Pd", "As", "Ga", "Ga", "As", "Ga", "Ga", "As", "As", "Pd", "As", "As", "As", "Ga", "As", "Ga", "Ga", "Ga", "Ga", "Ga", "Ga", "Ga", "As", "As", "As", "As", "Ga", "As", "Ga", "As", "Ga", "As", "Ga", "As", "Ga", "As", "Ga", "As", "Ga", "As", "Ga", "As", "Ga", "As", "Ga", "As", "Ga", "As", "Ga", "As", "Ga", "As", "Ga", "As", "Ga", "As", "Ga", "As", "Ga", "As", "Ga", "As", "Ga", "As", "Ga", "As", "Ga", "As", "Ga", "As", "Ga", "As", "Ga", "As", "Ga", "As", "Ga", "As", "Ga", "As", "Ga", "As", "As", "As", "As", "As", "Ga", "Ga", "Ga", "Ga", "Ga", "Ga", "As", "As", "Ga", "Ga", "As", "As", "Ga", "As", "Ga", "As", "As", "Ga", "As", "Ga", "Pd", "Pd", "As", "As", "Ga", "Ga", "Ga", "As", "Ga", "As", "Pd", "Pd", "Pd", "Pd", "Pd", "Pd", "Pd", "Pd", "Pd", "Pd", "Pd", "Pd", "Pd", "Pd", "Pd", "Pd", "Pd", "Pd", "Nb", "Nb", "Nb", "Nb", "Nb", "Nb", "Pd", "Pd", "Pd", "Pd", "Pd", "Pd", "Pd", "Pd", "Pd", "Pd", "Pd", "Pd", "Pd", "Pd", "Pd", "Pd", "Pd", "Pd", "Nb", "Nb", "Nb", "Nb", "Nb", "Nb", "Pd", "Pd", "Pd", "Pd", "Pd", "Pd", "Pd", "Pd", "Pd", "Pd", "Pd", "Pd"], "cartesian_positions_angstrom": [[-7.842, 4.761, -16.194], [-2.49, 4.783, -16.135], [-13.164, 4.758, -16.099], [-15.851, 1.94, -16.098], [-10.502, 1.91, -16.114], [-5.168, 1.929, -16.102], [-15.853, 4.784, -16.077], [-7.819, 1.87, -16.072], [-5.126, 4.797, -16.067], [-2.5, 1.948, -16.009], [-10.567, 4.764, -16.049], [-13.147, 1.911, -15.962], [-9.126, 3.308, -14.205], [-6.5, 3.366, -14.216], [-1.147, 3.393, -14.119], [-14.545, 0.499, -14.101], [-1.154, 0.544, -14.088], [-6.481, 0.489, -14.103], [-14.536, 3.374, -14.101], [-9.131, 0.46, -14.134], [-3.846, 3.375, -14.051], [-3.838, 0.547, -14.016], [-11.831, 3.305, -13.947], [-11.838, 0.49, -13.898], [-15.903, 4.765, -12.486], [-13.353, 1.948, -12.448], [-2.396, 2.069, -12.433], [-5.186, 4.69, -12.305], [-5.488, 2.017, -12.395], [-10.175, 1.97, -12.351], [-8.983, 4.648, -12.092], [-11.434, 4.681, -11.932], [-2.538, 4.741, -11.868], [-2.026, 1.386, -10.086], [-13.985, 1.453, -10.086], [-5.997, 1.396, -10.063], [-16.005, 5.672, -10.135], [-10.036, 1.513, -9.918], [-8.082, 5.714, -10.026], [-4.043, 5.562, -10.014], [-12.002, 5.749, -9.802], [-14.053, 2.836, -8.041], [-6.014, 2.824, -8.043], [-1.993, 2.837, -8.044], [-9.995, 2.922, -7.96], [-16.036, 4.276, -8.081], [-7.984, 4.285, -8.024], [-4.01, 4.211, -8.001], [-12.045, 4.226, -7.942], [-12.029, 0.0, -6.015], [-14.034, 1.418, -6.015], [-8.019, 0.0, -6.015], [-10.024, 1.418, -6.015], [-4.01, 0.0, -6.015], [-6.015, 1.418, -6.015], [0.0, 0.0, -6.015], [-2.005, 1.418, -6.015], [-10.024, 2.835, -4.01], [-12.029, 4.253, -4.01], [-6.015, 2.835, -4.01], [-8.019, 4.253, -4.01], [-2.005, 2.835, -4.01], [-4.01, 4.253, -4.01], [-14.034, 2.835, -4.01], [0.0, 4.253, -4.01], [-8.019, 0.0, -2.005], [-10.024, 1.418, -2.005], [-4.01, 0.0, -2.005], [-6.015, 1.418, -2.005], [0.0, 0.0, -2.005], [-2.005, 1.418, -2.005], [-12.029, 0.0, -2.005], [-14.034, 1.418, -2.005], [-6.015, 2.835, 0.0], [-8.019, 4.253, 0.0], [-2.005, 2.835, 0.0], [-4.01, 4.253, 0.0], [-14.034, 2.835, 0.0], [0.0, 4.253, 0.0], [-10.024, 2.835, 0.0], [-12.029, 4.253, 0.0], [-4.01, 0.0, 2.005], [-6.015, 1.418, 2.005], [0.0, 0.0, 2.005], [-2.005, 1.418, 2.005], [-12.029, 0.0, 2.005], [-14.034, 1.418, 2.005], [-8.019, 0.0, 2.005], [-10.024, 1.418, 2.005], [-2.005, 2.835, 4.01], [-4.01, 4.253, 4.01], [-14.034, 2.835, 4.01], [0.0, 4.253, 4.01], [-10.024, 2.835, 4.01], [-12.029, 4.253, 4.01], [-6.015, 2.835, 4.01], [-8.019, 4.253, 4.01], [0.0, 0.0, 6.015], [-2.005, 1.418, 6.015], [-12.029, 0.0, 6.015], [-14.034, 1.418, 6.015], [-8.019, 0.0, 6.015], [-10.024, 1.418, 6.015], [-4.01, 0.0, 6.015], [-6.015, 1.418, 6.015], [-12.029, 4.241, 7.993], [-7.991, 4.259, 8.019], [-0.024, 4.266, 8.045], [-3.998, 4.263, 8.071], [-9.999, 2.866, 7.976], [-14.062, 2.865, 7.974], [-5.997, 2.824, 8.049], [-2.005, 2.817, 8.06], [-12.021, 5.748, 9.915], [-8.002, 5.667, 10.033], [-9.994, 1.407, 9.923], [-14.053, 1.396, 9.91], [-3.993, 5.703, 10.096], [-16.035, 5.653, 10.091], [-6.013, 1.424, 10.092], [-1.973, 1.434, 10.128], [-13.982, 2.861, 11.805], [-12.034, 4.321, 11.862], [-10.091, 2.848, 11.851], [-8.091, 4.228, 12.022], [-15.935, 4.265, 12.15], [-5.994, 2.802, 12.15], [-3.964, 4.267, 12.156], [-1.946, 2.804, 12.204], [-4.168, 1.913, 13.921], [-6.799, 5.076, 13.961], [-13.263, 1.815, 13.937], [-10.818, 1.808, 13.974], [-12.137, 4.774, 14.306], [-15.141, 4.772, 14.497], [-9.236, 4.785, 14.548], [-6.703, 1.925, 14.538], [-4.128, 4.911, 14.552], [-1.529, 1.929, 14.56], [-13.518, 3.317, 15.936], [-10.765, 3.313, 15.99], [-13.513, 0.463, 16.02], [-10.788, 0.463, 16.095], [-5.452, 3.394, 16.173], [-2.801, 3.389, 16.169], [-8.083, 3.328, 16.217], [-2.794, 0.557, 16.19], [-0.16, 0.538, 16.185], [-0.168, 3.326, 16.186], [-5.459, 0.571, 16.235], [-8.105, 0.545, 16.281], [-12.157, 1.965, 18.036], [-14.791, 4.736, 18.035], [-9.496, 4.711, 18.086], [-4.116, 4.792, 18.127], [-1.455, 1.951, 18.16], [-6.781, 1.977, 18.195], [-1.45, 4.784, 18.183], [-6.789, 4.8, 18.214], [-12.152, 4.774, 18.152], [-4.12, 1.957, 18.222], [-14.803, 1.912, 18.172], [-9.473, 1.908, 18.2], [-5.455, 0.532, 20.175], [-2.776, 3.379, 20.161], [-10.817, 0.506, 20.113], [-8.144, 3.363, 20.155], [-0.093, 0.514, 20.129], [-13.476, 3.348, 20.115], [-5.451, 3.379, 20.173], [-2.776, 0.531, 20.163], [-10.819, 3.343, 20.126], [-8.145, 0.508, 20.146], [-0.096, 3.366, 20.131], [-13.473, 0.514, 20.108], [-6.804, 4.773, 22.171], [-4.108, 1.954, 22.166], [-12.152, 4.769, 22.157], [-9.485, 1.927, 22.158], [-1.43, 4.786, 22.178], [-14.801, 1.94, 22.167], [-9.489, 4.759, 22.173], [-6.796, 1.944, 22.173], [-14.804, 4.775, 22.176], [-12.145, 1.937, 22.157], [-4.108, 4.786, 22.185], [-1.436, 1.952, 22.164], [-8.146, 0.512, 24.174], [-5.452, 3.35, 24.184], [-13.469, 0.53, 24.21], [-10.815, 3.34, 24.194], [-2.77, 0.547, 24.191], [-0.104, 3.363, 24.198], [-8.144, 3.342, 24.188], [-5.448, 0.527, 24.168], [-13.468, 3.35, 24.215], [-10.817, 0.515, 24.187], [-2.773, 3.363, 24.198], [-0.106, 0.545, 24.2]]}}], "notes_on_the_results": {"notes": ["in 2 of its 4 cells the two crystals have mixed, so the interface isn't abrupt: the barrier there is that of the mixed layer found, and not of the contact's own crystal and face, and the interface energy includes the heat of that reaction, as far as this thin cell and short search let it go", "the search could add or remove atoms at the chemical potentials given, as if from a reservoir, and the interface energy includes what that gained; had the two crystals been their only source, with pure elements left over, the same cells would give 1.01 J/m², or less if those elements reacted in turn", "the calculated gap is 0.2 to 0.4 eV narrower than the measured one"]}, "run_times": ["structure search with the learned potential PET-MAD, 4 runs (94 to 199 atoms): 476 to 1,160 s each on 16 vCPUs (AMD EPYC).", "r²SCAN relaxation in our DFT code (94 atoms): 135 s on 16 vCPUs (Intel Xeon).", "r²SCAN single point in our DFT code (94 atoms): 547 s on 16 vCPUs (AMD EPYC).", "r²SCAN relaxation in our DFT code, 3 runs (192 to 199 atoms): 285 to 517 s each on 60 vCPUs (AMD EPYC).", "r²SCAN single point in our DFT code, 3 runs (192 to 199 atoms): 189 to 444 s each on 60 vCPUs (AMD EPYC, Intel Xeon)."]}